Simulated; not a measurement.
{"formula": "C22H30N2O12", "space_group": "P-1", "property": "band gap under pressure", "method": {"name": "r²SCAN+rVV10, from cells of slightly less and more volume with the shape and atoms relaxed, at 0 K", "program": "dft", "known_error": "In our tests of r²SCAN on nine mostly stiff crystals without moments, the gap's dE/d ln V was on average 1.0 eV from the measured one and its dE/dP 7 meV per GPa, though a soft crystal's error per GPa can be many times that."}, "notes": ["Its molecules, chains or layers are only weakly bound to one another, so the modulus, and any slope per GPa, is rough.", "The remaining notes are on the crystal's structure and ground state.", "In a crystal of molecules, the gap in r²SCAN+rVV10 was typically 35 to 45% narrower than by G₀W₀ in our tests."], "caution": "Some of these results are doubtful; see the notes after them.", "structure": {"cell": {"a": 8.152, "b": 8.527, "c": 8.712, "alpha": 88.83, "beta": 87.19, "gamma": 65.42}, "sites": [["C", "2i", 0.0098, 0.1868, 0.3829], ["C", "2i", 0.1448, 0.4992, 0.587], ["C", "2i", 0.1666, 0.3488, 0.4868], ["C", "2i", 0.1798, 0.6672, 0.1501], ["C", "2i", 0.2406, 0.9059, 0.0297], ["C", "2i", 0.2568, 0.7373, 0.0199], ["C", "2i", 0.2858, 0.1572, 0.9185], ["C", "2i", 0.3049, 0.977, 0.9088], ["C", "2i", 0.338, 0.6394, 0.8892], ["C", "2i", 0.3869, 0.8795, 0.7776], ["C", "2i", 0.4029, 0.7105, 0.7676], ["H", "2i", 0.058, 0.6847, 0.4109], ["H", "2i", 0.0355, 0.2116, 0.263], ["H", "2i", 0.1226, 0.0734, 0.4235], ["H", "2i", 0.0971, 0.4847, 0.7034], ["H", "2i", 0.1148, 0.831, 0.6043], ["H", "2i", 0.176, 0.9812, 0.1308], ["H", "2i", 0.1967, 0.356, 0.0533], ["H", "2i", 0.2142, 0.3627, 0.37], ["H", "2i", 0.2607, 0.2293, 0.5375], ["H", "2i", 0.2728, 0.5106, 0.5913], ["H", "2i", 0.3089, 0.7959, 0.3507], ["H", "2i", 0.3491, 0.5086, 0.8796], ["H", "2i", 0.4371, 0.9348, 0.6834], ["H", "2i", 0.4899, 0.8138, 0.3232], ["H", "2i", 0.4623, 0.6885, 0.549], ["O", "2i", 0.1386, 0.7539, 0.2749], ["O", "2i", 0.1552, 0.5337, 0.1333], ["O", "2i", 0.206, 0.2349, 0.0476], ["O", "2i", 0.3383, 0.229, 0.8163], ["O", "2i", 0.3983, 0.8226, 0.4036], ["O", "2i", 0.4767, 0.6125, 0.641], ["N", "2i", 0.0095, 0.663, 0.5235]], "relaxed_in": "r²SCAN+rVV10", "starting_structure": "a measured one from the Crystallography Open Database"}, "values": {"gap_slope_with_pressure_meV_per_GPa": -17.1, "gap_slope_with_log_volume_eV": 0.28, "least_direct_gap_slope_with_log_volume_eV": 0.31, "hydrostatic_bulk_modulus_GPa": 16.6}, "ground_state": {"method": "r²SCAN+rVV10", "program": "dft", "energy_above_hull_meV_per_atom": 146, "band_gap_eV": 3.04, "magnetic_order": "none"}, "notes_on_the_results": {"notes": ["With 2% less and more volume (steps of 0.02 in ln V), and the shape and atoms relaxed, the pressure changes by +0.36 and −0.30 GPa, which is a bulk modulus of 16.6 GPa. Each 1% of volume changes a by 0.34%, b by 0.13% and c by 0.45%, and the angles too.", "The r²SCAN+rVV10 gap changes by −5 meV when squeezed and by +6 meV when stretched, so dE/d ln V is 0.28 eV and dE/dP is −17.1 meV per GPa.", "The least direct gap changes by −5 meV when squeezed and by +7 meV when stretched, so its dE/d ln V is 0.31 eV and its dE/dP is −18.6 meV per GPa.", "A slope of under 1 eV in the volume is within the method's error, so even its sign is unsure.", "The remaining notes are on the crystal's structure and ground state.", "Its volume ends 7% smaller than in the measured structure from which it began. The calculation leaves out thermal and zero-point expansion."]}, "run_times": {"this_property": ["r²SCAN+rVV10 relaxation in a fixed cell, 11 runs (66 atoms, 72 k-points): from 32 s (1 step) to 2.6 min (11 steps) on 16 vCPUs (Intel Xeon), summing to 18 min.", "r²SCAN+rVV10 single point with band energies, 3 runs (66 atoms, 3×3×3 k-mesh): from 30 s (bands at 53 k-points) to 43 s (bands at 48 k-points) on 16 vCPUs (Intel Xeon), summing to 1.8 min.", "Together these used 5.4 vCPU-hours."]}}